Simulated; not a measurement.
{"formula": "ZnO", "space_group": "R3m", "property": "electronic permittivity and Born charges", "method": {"name": "HSE06 perturbation theory, with the ions held, on the structure from r²SCAN", "program": "dft", "known_error": "In our tests of HSE06 on 19 crystals without moments, the electronic permittivity was typically 2% from the measured one, and at worst 35% too low."}, "notes": ["Those differ slightly, which adds to the error of any difference between the runs, and can by itself fail a check.", "The indices and the reflectance, at normal incidence, hold well below the gap and above the vibrations, and the polarisability is by Clausius and Mossotti's relation. A single permittivity is a mean over directions, and the single index and the reflectance follow from the mean electronic permittivity. The principal indices are listed lowest first, and the birefringence is their spread.", "Tensors have x along a and y in the plane of a and b, and a Born tensor is that of the atom at its site's listed position, with a row for each direction of the field. An element's sites are numbered in the structure's order.", "The structure's stability wasn't tested in HSE06.", "The remaining notes are on the crystal's structure and ground state.", "The gap of an oxide of Zn, Cd, In or tetravalent Sn in r²SCAN is often half the real one."], "caution": "Some of these results are doubtful; see the notes after them.", "values": {"electronic_permittivity": 3.81, "refractive_index": 1.95, "principal_refractive_indices": [1.95, 1.95, 1.958], "birefringence": 0.008, "reflectance_below_the_gap": 0.104, "electronic_polarisability_Å3_per_formula_unit": 2.73, "electronic_permittivity_tensor": [[3.8, 0, 0], [0, 3.8, 0], [0, 0, 3.83]], "born_charges_e": [{"site": "Zn1", "mean": 2.08, "tensor": [[2.09, 0, 0], [0, 2.09, 0], [0, 0, 2.07]]}, {"site": "Zn2", "mean": 2.09, "tensor": [[2.07, 0, 0], [0, 2.07, 0], [0, 0, 2.13]]}, {"site": "Zn3", "mean": 2.08, "tensor": [[2.07, 0, 0], [0, 2.07, 0], [0, 0, 2.12]]}, {"site": "O1", "mean": -2.09, "tensor": [[-2.07, 0, 0], [0, -2.07, 0], [0, 0, -2.12]]}, {"site": "O2", "mean": -2.09, "tensor": [[-2.08, 0, 0], [0, -2.08, 0], [0, 0, -2.12]]}, {"site": "O3", "mean": -2.08}]}, "measured": ["Measured on ZnO (wurtzite, P63mc): electronic permittivity 3.7 (298 K).", "Measured on ZnO (P63mc): electronic permittivity 3.7.", "Measured on ZnO (P63mc): electronic permittivity 3.7 (optical frequencies).", "Measured on ZnO (zincite, P63mc): refractive index 2.008 (at 589 nm).", "Measured on ZnO (zincite, P63mc): refractive index 2.013 (at 589 nm).", "Measured on ZnO (wurtzite, P63mc): refractive index 2 (300 K).", "Measured on ZnO (hexagonal, P63mc): size of the birefringence 0.016 (at 589 nm).", "Measured on ZnO (zincite, P63mc): size of the birefringence 0.016 (at 589 nm, uniaxial positive)."], "structure": {"cell": {"a": 3.229, "c": 23.531}, "sites": [["Zn", "3a", 0, 0, 0], ["Zn", "3a", 0, 0, 0.2221], ["Zn", "3a", 0, 0, 0.4444], ["O", "3a", 0, 0, 0.0839], ["O", "3a", 0, 0, 0.3062], ["O", "3a", 0, 0, 0.5283]], "relaxed_in": "r²SCAN", "starting_structure": "a calculated one from the Open Quantum Materials Database"}, "ground_state": {"method": "r²SCAN", "program": "dft", "energy_above_hull_meV_per_atom": 0, "magnetic_order": "none"}, "notes_on_the_results": {"notes": ["The field's k-mesh was a little too coarse. So HSE06's response is corrected by two thirds of the change that r²SCAN shows from that mesh to a converged one, since HSE06's electronic permittivity changed by about that share in our tests. Uncorrected, the mean electronic permittivity is 3.73.", "Where the gap without exact exchange is narrow or closed, as it is here, HSE06's electronic permittivity can be far off."]}, "run_times": {"this_property": ["HSE06 single point (6 atoms, 121 k-points): 10 s on 16 vCPUs (AMD EPYC).", "HSE06 DFPT permittivity and Born charges with their ground state (6 atoms, 121 k-points): 6.1 min on 16 vCPUs (AMD EPYC).", "r²SCAN DFPT permittivity and Born charges with their ground state (6 atoms, 121 k-points): 53 s on 4 vCPUs (AMD EPYC).", "r²SCAN DFPT permittivity and Born charges with their ground state (6 atoms, 432 k-points, further k-points of its own for the field's response): 25 s on 16 vCPUs (AMD EPYC).", "Together these used 1.8 vCPU-hours."]}}